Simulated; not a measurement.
{"formula": "SrSbS2F", "space_group": "P-1", "property": "point defect", "of": {"defect": "Sb on Sr's site", "site": ["Sr", "2i", 0.2318, 0.4792, 0.106]}, "method": {"name": "r²SCAN+rVV10 supercell at one k-point, searched from several starting structures in PBEsol, corrected for its size, and set against HSE06's band edges", "program": "VASP 6.6.1, with our DFT code for the band edges and the permittivity, and pydefect 0.10.1 for the correction"}, "notes": ["Charges from +3 to −1 were calculated, in a supercell of 80 atoms whose images lie 11.7 Å apart. There, at one mean-value k-point, away from Γ, VASP relaxed 19 defect structures with PBEsol, and then, with r²SCAN+rVV10, the best at each charge that the defect held. A relaxation stops, often at its first step in the second functional, once it is predicted to gain under 4 meV more in the first or 8 meV in the second, and that gain is counted. One that runs out of steps may have up to 50 meV left. The size correction (after Kumagai and Oba) uses a static permittivity of 10.0 to 14.3 by axis. Of two sites it is on the one that is lowest at a charge of +3, by 0.01 eV in PBEsol. Its other charges were started only there, and on another site its levels may differ.", "Only the nearest neighbours are listed, so longer bonds may be left out.", "The remaining notes are on the crystal's structure and ground state.", "The gap in r²SCAN+rVV10 is typically 20 to 30% too narrow, by our tests."], "caution": "Some of these results are doubtful; see the notes after them.", "values": {"host_band_gap_eV": 2.06, "stable_charges": null, "transition_levels": [{"charges": "+1/0", "above_valence_band_eV": null, "below_conduction_band_eV": null}, {"charges": "0/-1", "above_valence_band_eV": null, "below_conduction_band_eV": null}], "formation_energy_with_fermi_level_at_valence_band_top_eV": {"+1": -0.27, "0": null, "-1": 3.0}, "formation_energy_with_fermi_level_in_mid_gap_eV": null, "growth_for_these_energies": {"favours_the_defect": "most", "chemical_potentials_from_elements_at_0_K_eV": {"Sb": 0.0, "Sr": -5.02}, "in_equilibrium_with": ["elemental Sb", "solid SrF₂ from the Materials Project", "solid Sb₂S₃ from the Materials Project"]}, "opposite_growth": {"chemical_potentials_from_elements_at_0_K_eV": {"Sb": -1.08, "Sr": -4.98}, "in_equilibrium_with": ["elemental S", "solid SrF₂ from the Materials Project", "solid SrS from the Materials Project"], "adds_to_formation_energy_eV": 1.13}, "unpaired_electrons": {"+1": 0, "0": 1, "-1": 0}}, "structure": {"cell": {"a": 5.785, "b": 5.857, "c": 13.34, "alpha": 85.58, "beta": 86.12, "gamma": 89.84}, "sites": [["Sr", "2i", 0.2318, 0.4792, 0.106], ["Sr", "2i", 0.2682, 0.0162, 0.8939], ["Sb", "2i", 0.2295, 0.9635, 0.3688], ["Sb", "2i", 0.2735, 0.5975, 0.6318], ["S", "2i", 0.1599, 0.3813, 0.3772], ["S", "2i", 0.2186, 0.9615, 0.1909], ["S", "2i", 0.2809, 0.5278, 0.8093], ["S", "2i", 0.335, 0.0203, 0.6291], ["F", "2i", 0.0001, 0.2489, 0.9993], ["F", "2i", 0.5, 0.2516, 0.9992]], "relaxed_in": "r²SCAN+rVV10", "starting_structure": "a calculated one from the Open Quantum Materials Database"}, "ground_state": {"method": "r²SCAN+rVV10", "program": "our DFT code", "energy_above_hull_meV_per_atom": 0, "magnetic_order": "none"}, "notes_on_the_results": {"notes": ["Aligned by the mean electrostatic potential, HSE06's valence-band top lies 0.31 eV below r²SCAN+rVV10's, and its conduction-band bottom 0.16 eV above r²SCAN+rVV10's, whose gap is 1.59 eV with the supercell's settings. These values leave out spin–orbit coupling, which hardly changes the ground state's gap. Unless it is said below, a deep level stays put while those edges move, so its depth changes by that edge's shift.", "At a charge of +1, it has 5 S at 2.66 to 2.93 Å and 4 F at 2.85 to 3.03 Å, where Sr had 4 F at 2.49 Å and 4 S at 3.10 to 3.15 Å, and lies 0.7 Å off the site. At a charge of −1, it has 5 S at 2.60 to 2.91 Å and 4 F at 3.01 to 3.07 Å, where Sr had 4 F at 2.49 Å and 4 S at 3.10 to 3.15 Å, and lies 0.7 Å off the site, and one S atom has moved 0.9 Å towards the defect's site. At a charge of 0 the defect has the localised electron. 35% of its orbital is on one Sb, with 20% in all on two more Sb and 13% in all on two S, up to 5.6 Å away. The first Sb's 3 bonds to S, of 2.37 to 2.54 Å, change by between −0.02 and +0.40 Å. Another bond of 3.14 Å, between one S and one Sb, shortens by 0.50 Å.", "The following capture's numbers are only for information, and aren't settled, since the energy of one of its two charges isn't. At a charge of 0 the defect can capture a hole from the valence-band top, which frees 1.59 eV. The atoms then move, by 4.8 amu^½ Å in mass-weighted distance, and give 0.58 eV to phonons, so the emission peaks at 1.02 eV. Of that relaxation, 0.13 eV is the correction for the cell's size, mostly for the ions' polarisation beyond it. The motion and its forces are only those within the cell. By the forces that set off that motion, the phonons' mean energy is 18 meV, and so the Huang–Rhys factor is 32. That makes the band 0.24 eV wide at half its height in the cold, and 0.42 eV at 300 K. The two states' parabolas cross 0.45 eV up, which is the classical barrier to capture without light. Any error in HSE06's gap passes into these energies.", "At a charge of 0 the electron is loosely trapped. In our tests such ones came out up to 1.1 eV deeper than in HSE06, so that charge's energy and levels aren't settled. That charge may be the lowest in mid-gap, so the energy there isn't settled.", "These numbers aren't settled, and are only for information. The charges that came out stable are +1, 0 and −1. With the Fermi level at the valence-band top, the formation energy came out at 1.32 eV at a charge of 0. A localised carrier's energy is from an orbital of the distorted cell without it, and moves with its band edge from r²SCAN to HSE06. Counted from the valence-band top, the runs put the level (+1/0) at 1.59 eV and the level (0/−1) at 1.68 eV. In mid-gap the formation energy came out at 0.76 eV.", "F₂ is taken as no richer than at 1000 K and 1 bar, and all else is at 0 K. With the Fermi level less than 0.27 eV above the valence-band top its energy is below zero, so it would form until it had pushed the Fermi level back."], "on_the_method": {"known_error": "This sort of defect wasn't checked systematically, but donors' levels deeper than 0.1 eV were 0.4 eV from measured ones on average, and anion vacancies' 0.6 eV; formation energies were 0.5 eV off for Schottky and Frenkel pairs, nearly all in halides, and a like calculation of neutral oxygen vacancies was 0.8 eV off."}}, "run_times": {"this_property": ["Our DFT code, r²SCAN single point (20 atoms, 24 k-points): 19 s on 4 vCPUs (AMD EPYC).", "Our DFT code, r²SCAN single point (20 atoms, 100 k-points): 16 s on 16 vCPUs (AMD EPYC).", "Our DFT code, r²SCAN single point with band energies, 3 runs (20 atoms, 24 k-points): from 8 s (bands at 15 k-points) to 13 s (bands at 70 k-points) on 16 vCPUs (AMD EPYC), summing to 33 s.", "Our DFT code, HSE06 single point with band energies (20 atoms, 24 k-points, bands at 3 k-points): 2.0 min on 32 vCPUs (Intel Xeon).", "Our DFT code, r²SCAN single point with band energies (20 atoms, 50 k-points, bands at 4 k-points): 13 s on 16 vCPUs (Intel Xeon).", "Our DFT code, r²SCAN DFPT Γ-point phonons, permittivity and Born charges with their ground state (20 atoms, 36 k-points, further k-points of its own for the field's response): 4.0 min on 16 vCPUs (Intel Xeon).", "pydefect, finite-size charge corrections, 25 runs: 2 to 3 s each on 4 vCPUs, summing to 51 s.", "Its runs, timed or not, include those on the perfect crystal, and any on an element, but not those behind its hull of competing phases."]}}